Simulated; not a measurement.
{"formula": "Ca2BiScO6", "space_group": "P2_1/c", "property": "Seebeck coefficient against doping and temperature", "of": {"carriers": "holes"}, "method": {"name": "Boltzmann equation at a constant relaxation time, on r²SCAN's bands with spin–orbit coupling", "program": "The DFT code and BoltzTraP2 26.3.1", "known_error": "In our only tests with gaps over 1 eV in r²SCAN, on three oxides and TiCoSb, whose gaps reach 2.2 eV, it fell short of all 14 measured coefficients, typically by a third. Our checks add no k-points between the lines that a note describes, so a value can occasionally be off by several times what they show, above all where many bands cross near an edge, as in a supercell."}, "notes": ["Each mass is that of one parabolic band with as many holes and the same conductivity or Seebeck coefficient.", "The values without an axis are for grains of all orientations side by side. In so low a symmetry the axes are the conductivity's principal ones, which are found anew at each doping and temperature.", "While one sign of carrier conducts, the coefficient depends on how the relaxation time changes with energy, and not on its length. The second set of values has scattering in proportion to the density of states, which in doped crystals missed measurements by more, nearly always falling short, and sometimes had the wrong sign.", "Doping only moves the Fermi level in the static crystal's bands, which is crude at 10²¹ per cm³. Phonon drag and polarons are left out, and whether the crystal can be so doped or so heated isn't calculated.", "The remaining notes are on the crystal's structure and ground state.", "The gap in r²SCAN is typically 20 to 30% too narrow, by our tests."], "caution": "Some of these results are doubtful; see the notes after them.", "values": {"net_doping_per_cm3": [1e+18, 1e+19, 1e+20, 1e+21], "seebeck_coefficient_microvolt_per_K": {"300 K": [747, 549, 354, 174], "600 K": [845, 647, 449, 255], "900 K": [892, 694, 496, 299]}, "seebeck_coefficient_with_scattering_by_density_of_states_microvolt_per_K": {"300 K": [631, 433, 242, 89], "600 K": [762, 563, 366, 178], "900 K": [829, 630, 432, 238]}, "seebeck_coefficient_by_axis_microvolt_per_K": {"best conducting": {"300 K": [732, 533, 338, 158], "600 K": [825, 627, 429, 235], "900 K": [875, 676, 478, 282]}, "second": {"300 K": [764, 566, 371, 193], "600 K": [864, 666, 468, 273], "900 K": [905, 707, 508, 311]}, "third": {"300 K": [762, 564, 368, 186], "600 K": [856, 658, 460, 265], "900 K": [903, 705, 506, 310]}}, "conductivity_over_relaxation_time_1e18_per_ohm_m_s": {"300 K": [0.0079, 0.078, 0.77, 6.8], "600 K": [0.0048, 0.048, 0.48, 4.5], "900 K": [0.0034, 0.034, 0.34, 3.3]}, "conductivity_over_relaxation_time_by_axis_1e18_per_ohm_m_s": {"best conducting": {"300 K": [0.012, 0.12, 1.2, 9.9], "600 K": [0.0063, 0.063, 0.62, 5.7], "900 K": [0.0041, 0.041, 0.41, 3.9]}, "second": {"300 K": [0.007, 0.069, 0.69, 6.4], "600 K": [0.005, 0.05, 0.49, 4.7], "900 K": [0.0038, 0.038, 0.38, 3.7]}, "third": {"300 K": [0.0046, 0.046, 0.46, 4.3], "600 K": [0.0031, 0.031, 0.31, 3.0], "900 K": [0.0023, 0.023, 0.23, 2.2]}}, "fermi_level_below_the_valence_band_top_eV": {"300 K": [-0.15, -0.09, -0.03, 0.04], "600 K": [-0.38, -0.26, -0.14, -0.02], "900 K": [-0.64, -0.46, -0.28, -0.1]}, "conductivity_mass_in_electron_masses": {"300 K": [3.6, 3.6, 3.6, 4.1], "600 K": [5.9, 5.9, 5.9, 6.3], "900 K": [8.3, 8.3, 8.3, 8.6]}, "seebeck_mass_in_electron_masses": {"300 K": [7.1, 7.1, 7.2, 7.7], "600 K": [7.6, 7.6, 7.6, 7.6], "900 K": [7.3, 7.3, 7.3, 7.3]}, "highest_power_factor_over_relaxation_time_1e10_W_per_m_K2_s": {"300 K": 21, "600 K": 29, "900 K": 29}, "doping_at_that_power_factor_per_cm3": {"300 K": 1e+21, "600 K": 1e+21, "900 K": 1e+21}, "seebeck_coefficient_at_that_power_factor_microvolt_per_K": {"300 K": 174, "600 K": 255, "900 K": 299}, "gap_of_these_bands_eV": 2.72}, "structure": {"cell": {"a": 5.57, "b": 5.769, "c": 9.739, "beta": 124.76}, "sites": [["Ca", "4e", 0.2655, 0.0553, 0.7502], ["Bi", "2a", 0, 0, 0], ["Sc", "2d", 0.5, 0, 0.5], ["O", "4e", 0.1396, 0.0437, 0.2495], ["O", "4e", 0.2542, 0.7001, 0.0583], ["O", "4e", 0.3605, 0.2, 0.0573]], "relaxed_in": "r²SCAN", "starting_structure": "a calculated one from the Alexandria database"}, "ground_state": {"method": "r²SCAN", "program": "dft", "energy_above_hull_meV_per_atom": 0, "magnetic_order": "none"}, "notes_on_the_results": {"notes": ["The bands have a gap of 2.72 eV, against a gap of 2.69 eV without spin–orbit coupling.", "Within 0.3 eV of their top, the valence bands have maxima at the zone-boundary point k = (0.5, 0, 0) (one valley), at the zone-boundary point k = (0, 0.5, 0.5) (one valley, 0.05 eV lower), at the zone-boundary point k = (0.5, 0, 0) (one valley, 0.05 eV lower), at the zone-boundary point k = (0.5, 0, 0) (one valley, 0.09 eV lower) and further off at other points. Here k is in the reciprocal axes of the conventional cell. Valleys with a barrier of under 15 meV between them count as one. Where two bands cross, the interpolation can make the crossing look like a valley.", "The sums count the calculated bands' states within 1.2 eV of the band edges, with BoltzTraP2's limit on the Fermi function's argument (fd._FD_XMAX) set to 60. For the second set, our script finds the mean squared velocity at each energy in bins of 0.005 meV, on up to eight randomly shifted k-meshes.", "BoltzTraP2 interpolated the bands from 727 k-points that symmetry leaves distinct, and misses further points near the edges by about 1 meV. The crystal's lattice planes lie up to 8.0 Å apart, so each k-point near a band edge was put on a line of 12 across the zone, at right angles to those planes. As a check, the sums were repeated with lines of half as many, and with a Fourier series that is smoother from one line to the next, each time with other random shifts. That changes the given tables of Seebeck coefficients and conductivities by 4% or less, with a coefficient's size taken as at least 86 μV/K and at most 500.", "The highest power factor is sought among the dopings of 10¹⁷ to 10²¹ per cm³ that give the coefficient the carriers' own sign, and leave the Fermi level within 0.5 eV of the gap. At 300, 600 and 900 K it is still rising at one of those limits."]}, "run_times": {"this_property": ["r²SCAN+SOC single point with band energies, 3 runs (20 atoms, 36 k-points): from 34 s (bands at 48 k-points) to 2.3 min (bands at 208 k-points) on 16 vCPUs (Intel Xeon), summing to 3.5 min.", "r²SCAN+SOC single point with band energies, 3 runs (20 atoms, 36 k-points, bands at 168 k-points): 1.8 to 2.4 min each on 16 vCPUs (Intel Xeon), summing to 6.5 min.", "BoltzTraP2, band interpolation and Boltzmann transport, 3 runs (20 atoms, 20 bands): from 24 s (397 irreducible k-points) to 31 s (727 irreducible k-points) on 4 vCPUs (AMD EPYC), summing to 84 s.", "BoltzTraP2, band interpolation and search for valleys (20 atoms, 20 bands, 229 irreducible k-points): 2 s on 4 vCPUs (AMD EPYC).", "Together these used 2.8 vCPU-hours."]}}